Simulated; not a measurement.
{"series": "Scattering at Rh2Si(010), with about 8 annealed adsorbed atoms on each nm²", "what_changes": "the element", "about": "These values are gathered from the members' own records, and the series may have further members that aren't given here. A pair of members is compared in the methods that have both. The methods disagree on it if two put it in opposite orders, each by more than any stated margin, and it's otherwise too close to tell if one is within that margin. Signs are counted likewise. A percentage is null where the mean size is within the margin. Agreement between methods doesn't show that they're right.", "quantities": [{"quantity": "drift_lost", "methods_and_checks": ["Plane-wave PAW DFT in the DFT code gave the probabilities with which the face reflects each Bloch state at the Fermi level of a half-infinite crystal into each other one. Boltzmann's equation then gave what that costs a current along the face, with the crystal's own band velocities and one mean free path for all states. Nothing is fitted. Structures were relaxed in r²SCAN (with rVV10 under a sheet), in cells about 1 nm wide, but for steps and ordered layers. A learned potential first relaxed any defects and roughness, and annealed or melted any cover that was laid at random, which may have ordered. All methods share those structures. Faces and their endings were chosen by their geometry, and not by their energies. drift_lost is 0 for a face that keeps every electron's velocity along it, and 1 for a diffuse one, and it passes 1 where electrons are turned back. One minus it is the specularity that gives a thick film the same resistivity under Fuchs' boundary condition on this crystal's own Fermi surface. That isn't the one that the free-electron formula would fit, nor the share that keeps its wavevector. The added resistivity times the thickness is for one such face on a film that is much thicker than the mean free path, and doesn't depend on that path. Both are means over the current's directions in the face, unless one is named. A point defect's cross-section is the rise in drift_lost over the flat bare face's, times the area for each defect. The atoms are frozen. Left out are roughness on scales beyond the cell, any conduction by surface states or by a covering layer itself, collisions while an electron lingers at the face, and a thin film's own quantised bands. This method missed its lab check. The main method differed from 14 measured rises in resistivity of thin single-crystal films, of 6 elemental metals, by a factor of 1.8 on average (all too low), with a guessed roughness or cover and the other face diffuse. In the one magnet it was over fourfold too low. It differed from 12 measured effects of covering or roughening a face by a factor of 2.0 on average, and on differences between one metal's covers did hardly better than predicting none. Nearly all of those measurements are from one laboratory. No compound has a firm check. Earlier calculations of scattering at faces missed too. For adsorbates in eight small cells, a cutoff of 570 eV, a thicker slab and a denser self-consistent mesh each moved drift_lost by at most 1.5%, four times the summed k-points by at most 3% (but one bare face's by 7%), and a deeper and finer relaxation by at most 6%. Cells 1.5 times as wide moved it by at most 3% for four rough faces and by +13% for an oxidised one, and raised four lone adsorbates' cross-sections by 0 to 23%. A smearing of 0.2 eV can itself change a face's reflections. Quantum wave packets, in tight-binding models fitted to DFT, were run on wide unrelaxed films 4 to 10 nm thick, with a lifetime of 15 fs. Their rise over the bulk's resistivity was the following multiple of this model's for the same finite film: 1.07 to 1.4 for rough Cu(111) and Cu(100), 1.4 to 1.6 for rough Rh(111), 1.6 to 2.4 for rough Mo(100), 0.8 to 0.9 for flat Cu(111), 1.2 to 1.3 for flat Rh(111), and 1.6 to 1.9 for flat Mo(100). On flat Cu(100) they gave a rise of 2 to 4%, where this model gives under 0.5%."], "members": [{"member": "flat and bare", "r²SCAN": 0.442, "PBEsol": 0.434, "LAK": 0.46}, {"member": "about 8 O atoms on each nm², laid at random and annealed", "note": "Its own record has a doubt."}]}]}